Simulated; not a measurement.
{"formula": "SrInAsO", "space_group": "P6_3mc", "property": "spin–orbit splittings at the band edges", "method": {"name": "r²SCAN with spin–orbit coupling", "program": "dft", "known_error": "In our tests on 11 semiconductors with no atom heavier than tellurium, r²SCAN's split-off energies were typically 5% under the measured ones (in Carrier and Wei, arXiv:cond-mat/0403409), while its gaps are usually too narrow, and its spin splittings have had only one test against measurement (Sakano et al., arXiv:1205.3005)."}, "notes": ["The bands, and so the gap, were made self-consistent with spin–orbit coupling, with no atom moved.", "The remaining notes are on the crystal's structure and ground state.", "The gap of an oxide of Zn, Cd, In or tetravalent Sn in r²SCAN is often half the real one."], "values": {"r²SCAN_gap_without_the_coupling_eV": 1.41, "r²SCAN_gap_with_the_coupling_eV": 1.31, "valence_top_at": "Γ", "conduction_bottom_at": "Γ", "valence_spin_splitting_meV": 0, "valence_spin_splitting_coefficient_α_eV_Å": "under 0.05", "conduction_spin_splitting_meV": 0, "conduction_spin_splitting_coefficient_α_eV_Å": 0.32}, "structure": {"cell": {"a": 4.184, "c": 12.24}, "sites": [["Sr", "2b", "1/3", "2/3", 0], ["In", "2a", 0, 0, 0.224], ["As", "2b", "1/3", "2/3", 0.3059], ["O", "2a", 0, 0, 0.0539]], "relaxed_in": "r²SCAN", "starting_structure": "a guess, made by putting other elements into another crystal's structure, and relaxing or resizing it with learned potentials"}, "ground_state": {"method": "r²SCAN", "program": "dft", "energy_above_hull_meV_per_atom": 1, "magnetic_order": "none"}, "notes_on_the_results": {"notes": ["Without the coupling, neither edge is a threefold level that lies clear of the other bands, so no split-off energy is given.", "Spins at the valence edge: the band's two branches lie within 1 meV of each other. Near Γ they have no splitting that is linear in k, or one with a coefficient under 0.05 eV Å.", "Spins at the conduction edge: the band's two branches lie within 1 meV of each other. Near Γ they part by 2αk, with a linear coefficient α of 0.32 eV Å across [0 0 1] and next to nothing along it. The spins circle round the point at right angles to k, in Rashba's pattern. Their component along any one axis makes up at most 50% of their squared length, with each direction of k weighted by its splitting squared. Rashba's pattern makes up 100% of the spins' squared length, with the same weights."]}, "run_times": {"this_property": ["r²SCAN+SOC single point with band energies (8 atoms, 72 k-points, with a search for the band edges over many further k-points): 19 s on 16 vCPUs (AMD EPYC)."]}}